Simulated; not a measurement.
{"step": "HCN* → CN* + H*", "face": "Ir(211)", "about": "Part of a network of reactions for the thermal atomic layer deposition of Ir on itself. The slab was cut from the crystal at rev-vdW-DF2's lattice (a = 3.859 Å), and is 8.5 Å thick, with its lowest 50% of atoms held. It has (111) terraces three atoms wide, between (100) steps. In rev-vdW-DF2's tests of this slab with Cl, CO and an adatom, a finer k-mesh than the energies' moved an energy of adsorption by up to 0.008 eV (0.4%), a wider cell (where the site was the same) by 0.009 eV (0.5%), and more held layers by 0.02 eV (1.2%), where the percentages are of those energies' mean size.", "method": "Plane-wave PAW DFT in our DFT code. rev-vdW-DF2 made the structures and vibrations, from starts that learned potentials proposed, and r²SCAN+rVV10, optB88-vdW and RPBE are single points on those structures. optB88-vdW is close kin to rev-vdW-DF2, so their agreement shows little, and RPBE has no dispersion, so it binds large fragments too weakly. A star marks what is adsorbed. Each fragment is alone in its cell on a clean face, where a film that grows is crowded and rough. Energies are electronic, with no zero-point energy unless they say so. The slab is Ir72, with its lowest 36 atoms held, in a cell of 1.09 nm² by 25 Å, with a dipole correction. Its k-mesh is 2×2 shifted for structures and 3×3 shifted for energies, which are extrapolated from a Gaussian smearing of 0.2 eV. Each energy had a search for lower electronic states. rev-vdW-DF2's also tested for a magnet, and the other methods have spin only where it found one. Wavenumbers are with the slab held still, so by the reduced mass the stretch of a bond to one of its atoms is too low, by up to about half where that atom is much the lighter. Reactants and products are each at their lowest found, and apart, from runs that aren't among those timed here. Free molecules and solids were relaxed in rev-vdW-DF2 too, in cells and meshes of their own, and each method has one cutoff for them and the slab. Atoms count as bonded within 1.22 times the sum of their covalent radii plus 0.1 Å, and hollows of different stacking aren't told apart.", "search": "The learned potential PET-MAD began 18 scans and 40 guesses with the bonds half made, and refined the lowest, which it also tried at 24 other places. Another learned potential climbed from 32 copies of the lowest tops. DFT tried 3 of the lowest paths, and a lower one may exist. Moves between sites and conformers are taken to be faster than the step. One calculator jumped between all these structures, which is the likely cause of any warning on its trajectory's energy.", "known_errors": ["Against 15 barriers of small molecules on Ru, Rh, Ir and NiAl, derived from measurements (three are those of functionals that match molecular beams, one of them RPBE), the mean absolute error was 0.41 eV (46% of the mean size) in rev-vdW-DF2, 0.50 (55%) in r²SCAN+rVV10, 0.35 (39%) in optB88-vdW and 0.16 (18%) in RPBE. On average rev-vdW-DF2 put the 7 from the gas 0.56 eV (77%) too low, the 5 splittings on the surface 0.29 eV (31%) too low and the 3 recombinations 0.28 eV (22%) too high. In rev-vdW-DF2, 29 differences between them of over 0.2 eV (0.87 on average) were 58% off, and 86% had the right sign. So rev-vdW-DF2 missed our pass mark (0.2 eV and 25%, with differences under 50% off and 85% right in sign). RPBE met it. Trends between faces are barely tested. No measured case had a halogen, a precursor or a large ligand, or was on Mo or a silicide.", "A random 162 steps were searched again on PET-MAD alone, about three times as hard and from another seed. In rev-vdW-DF2 its top was over 0.1 eV lower (about 14% of a typical barrier) in 24, and that much higher in 11. Only 10 of the lower ones were converged saddles that lead to the products, and those were at most 0.5 eV lower.", "As a test of the program alone, VASP made r²SCAN+rVV10 single points on the same structures for 1099 steps of smaller fragments without spin. Its barriers differed from our DFT code's by a mean 0.004 eV (0.6% of their mean size), and by at most 0.03."], "outcome": "The top is a saddle that was converged on DFT's forces, with a negative curvature along its mode. DFT relaxations from its two sides gave the structures before and after it. Those could stop at 0.05 eV/Å, so either may be a shelf and no true minimum.", "top_above_the_reactants_eV": {"rev-vdW-DF2": 0.52, "r²SCAN+rVV10": 0.44, "optB88-vdW": 0.68, "RPBE": 0.81, "range": "0.37 eV, 60% of their mean size (0.24 eV without RPBE)"}, "top_above_the_free_molecule_eV": {"rev-vdW-DF2": -1.49, "r²SCAN+rVV10": -1.83, "optB88-vdW": -1.24, "RPBE": -0.61, "range": "1.22 eV, 94% of their mean size (0.59 eV without RPBE)", "signs": "agree"}, "reaction_energy_eV": {"rev-vdW-DF2": -0.4, "r²SCAN+rVV10": -0.54, "optB88-vdW": -0.24, "RPBE": -0.12, "range": "0.42 eV, 129% of their mean size (0.30 eV without RPBE)", "signs": "agree"}, "rates": {"about": "By transition-state theory, at kT/h over the highest in free energy of the top and the two sides, with no tunnelling, diffusion or count of equivalent paths. Where two fragments meet, a constant is per site, and is to be multiplied by both coverages. The adsorbate's atoms vibrate harmonically on a rigid slab, with imaginary modes and those under 50 cm⁻¹ raised to that, which understates the entropy of what is loosely bound.", "°C": [200, 300, 400], "forward": {"rev-vdW-DF2_zero_point_change_to_the_top_eV": -0.13, "rev-vdW-DF2_prefactor_over_the_top_at_300_°C_per_s": "1.7e+12", "log10_rate_constant_per_s": {"rev-vdW-DF2": [8.1, 8.9, 9.4], "r²SCAN+rVV10": [8.9, 9.5, 9.9], "optB88-vdW": [6.4, 7.4, 8.1], "RPBE": [5.0, 6.3, 7.2], "range": [3.9, 3.2, 2.7], "range_without_RPBE": [2.5, 2.1, 1.8]}}, "backward": {"rev-vdW-DF2_zero_point_change_to_the_top_eV": -0.02, "rev-vdW-DF2_prefactor_over_the_top_at_300_°C_per_s": "8.6e+12", "log10_rate_constant_per_s": {"rev-vdW-DF2": [3.3, 5.0, 6.3], "r²SCAN+rVV10": [2.7, 4.5, 5.8], "optB88-vdW": [3.3, 5.0, 6.2], "RPBE": [3.3, 5.0, 6.2], "range": [0.6, 0.5, 0.5], "range_without_RPBE": [0.6, 0.5, 0.5]}}, "from_the_gas": {"about": "Of an ideal gas that is trapped at every collision, and then either leaves or takes this step, on 15 sites a nm².", "collisions_per_site_and_s_at_10_Pa": [16000.0, 14000.0, 13000.0], "log10_chance_per_collision": {"rev-vdW-DF2": [0.0, 0.0, 0.0], "r²SCAN+rVV10": [0.0, 0.0, 0.0], "optB88-vdW": [0.0, 0.0, 0.0], "RPBE": [0.0, 0.0, 0.0], "range": [0.0, 0.0, 0.0], "range_without_RPBE": [0.0, 0.0, 0.0]}}}, "in_rev-vdW-DF2": {"apart": {"HCN*": "C to 1 Ir; N to 2 Ir", "CN*": "C to 3 Ir; N to 2 Ir", "H*": "H to 2 Ir"}, "along_the_path": {"before": {"eV_against_the_top_on_the_structures_mesh": -0.42, "parting_C1–H2_Å": 1.11, "bonded": "C to 2 Ir; N to 2 Ir"}, "top": {"eV_against_the_top_on_the_structures_mesh": 0.0, "parting_C1–H2_Å": 1.49, "bonded": "C to 3 Ir; H to 1 Ir; N to 2 Ir"}, "after": {"eV_against_the_top_on_the_structures_mesh": -0.58, "parting_C1–H2_Å": 2.49, "bonded": "C to 3 Ir; H to 1 Ir; N to 2 Ir"}}, "at_the_top": {"bonds_to_the_slab_Å": {"C1–Ir(s)": [2.04, 2.04, 2.22], "H2–Ir(s)": [1.71], "N3–Ir(s)": [2.05, 2.05]}, "own_bonds_Å": {"C1–N3": 1.36}, "bader_charge_e": -0.74, "bader_charges_e": {"C1": 0.15, "H2": 0.01, "N3": -0.9}, "work_function_eV": {"clean": 5.53, "with_it": 5.49}, "d_band_centre_of_the_bonded_atoms_when_clean_eV": -2.1, "largest_move_of_a_slab_atom_Å": 0.19, "wavenumbers_cm-1": "803i 351 400 411 462 541 599 1050 1767", "structure_Å": "C1 0.00 0.00 0.10; H2 0.78 0.96 0.93; N3 -0.70 -0.86 0.89; Ir(s) -1.16 0.84 -1.36; Ir(s) 1.05 -0.96 -1.36; Ir(s) 1.34 1.64 -0.53; Ir(s) -0.41 -2.72 0.07; Ir(s) -2.58 -0.94 0.07"}}, "notes": ["No barrier was sought between the gas and its adsorbed state."], "run_times": ["a search for a fragment's poses with the learned potential PET-MAD (75 atoms): 197 s on 16 vCPUs (AMD EPYC).", "a search for a step's saddles with the learned potential PET-MAD (75 atoms): 529 s on 16 vCPUs (Intel Xeon).", "rev-vdW-DF2 search for a saddle and its ends in our DFT code, with the learned potential PET-MAD choosing the steps, 2 runs (75 atoms): 359 to 594 s each on 16 vCPUs (AMD EPYC).", "rev-vdW-DF2 relaxation of a slab in our DFT code (72 atoms): 37 s on 16 vCPUs (AMD EPYC).", "rev-vdW-DF2 single point on a slab in our DFT code, with a search for lower electronic states, 3 runs (72 to 75 atoms): 23 to 367 s each on 16 vCPUs (AMD EPYC).", "r²SCAN+rVV10 single point on a slab in our DFT code, with a search for lower electronic states, 2 runs (72 to 75 atoms): 120 to 266 s each on 16 vCPUs (AMD EPYC, Intel Xeon).", "optB88-vdW single point on a slab in our DFT code, with a search for lower electronic states, 2 runs (72 to 75 atoms): 48 to 85 s each on 16 vCPUs (AMD EPYC).", "RPBE single point on a slab in our DFT code, with a search for lower electronic states, 2 runs (72 to 75 atoms): 37 to 106 s each on 16 vCPUs (AMD EPYC).", "searches for saddles and their ends with a learned potential, and not DFT (75 atoms): 25 s on one shared H100.", "rev-vdW-DF2 force constants of an adsorbate by finite differences in our DFT code (75 atoms): 436 s on 16 vCPUs (Intel Xeon)."]}